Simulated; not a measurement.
{"formula": "Pr4NS3Cl3", "space_group": "P6_3mc", "property": "Bader charges", "method": {"name": "r²SCAN, with Bader's analysis of the density", "program": "our DFT code", "known_error": "In our tests on ten compounds of lanthanides with 4f in the core, our DFT code's charge on the lanthanide was 0.03 to 0.08 e higher than VASP's, and no other element's differed by more."}, "notes": ["A Bader charge is not an oxidation state: in a salt it's usually smaller, and in an alloy it also counts how the atoms share the space.", "Our own script averages the atoms' charges, and gives any maximum of the density on a bond between two like atoms of a non-metal or metalloid to those atoms.", "The remaining notes are on the crystal's structure and ground state.", "Pr is calculated as trivalent, with its 4f electrons held in the core, so their moment and levels are left out. Its PAW file is pslibrary's, regenerated with an added f projector that was set by agreement with VASP.", "The gap in r²SCAN is usually too narrow, but the 4f levels that are left out, above all Pr's and Tb's, can really lie inside a wide gap, and make the real one narrower still."], "values": {"mean_charges_e": {"Pr": 2.02, "N": -1.72, "S": -1.32, "Cl": -0.8}, "mean_basin_volumes_Å3": {"Pr": 19.5, "N": 14.8, "S": 27.8, "Cl": 29.7}}, "structure": {"cell": {"a": 9.407, "c": 6.938}, "sites": [["Pr", "2b", "1/3", "2/3", 0], ["Pr", "6c", 0.2014, 0.7986, 0.4639], ["N", "2b", "1/3", "2/3", 0.3438], ["S", "6c", 0.4682, 0.5318, 0.743], ["Cl", "6c", 0.1312, 0.8688, 0.0729]], "relaxed_in": "r²SCAN", "starting_structure": "a measured one from the Crystallography Open Database"}, "ground_state": {"method": "r²SCAN", "program": "our DFT code", "energy_above_hull_meV_per_atom": 0, "magnetic_order_without_4f_moments": "none"}, "run_times": {"this_property": ["Our DFT code, r²SCAN single point with Bader charges (22 atoms, 96 k-points): 52 s on 4 vCPUs (AMD EPYC)."]}}